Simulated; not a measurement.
{"formula": "LaAu2InGa", "space_group": "P4/nmm", "property": "Bader charges", "method": {"name": "r²SCAN, with Bader's analysis of the density", "program": "our DFT code", "known_error": "In our tests on over 100 crystals, our DFT code's and VASP's mean charges of an element differed by 0.01 e in the median, and by about 0.3 e at most, in perchlorates, where our DFT code's match a calculation with all the electrons."}, "notes": ["Sites are numbered by element in the order of the structure's list, and are given only where an element's atoms differ by 0.05 e or more.", "A Bader charge is not an oxidation state: in a salt it's usually smaller, and in an alloy it also counts how the atoms share the space.", "Our own script averages the atoms' charges, and gives any maximum of the density on a bond between two like atoms of a non-metal or metalloid to those atoms.", "Electrons between the atoms, as in an electride, count as an atom's unless the density has a maximum there.", "The values leave out spin–orbit coupling."], "values": {"mean_charges_e": {"La": 1.62, "Au": -1.13, "In": 0.34, "Ga": 0.3}, "charges_of_unlike_sites_e": {"Au1": -0.92, "Au2": -1.34}, "mean_basin_volumes_Å3": {"La": 23.8, "Au": 26.3, "In": 20.4, "Ga": 16.2}}, "structure": {"origin_choice": 2, "cell": {"a": 4.587, "c": 10.743}, "sites": [["La", "2c", 0.25, 0.25, 0.2644], ["Au", "2a", 0.75, 0.25, 0], ["Au", "2c", 0.25, 0.25, 0.6129], ["In", "2c", 0.25, 0.25, 0.8617], ["Ga", "2b", 0.75, 0.25, 0.5]], "relaxed_in": "r²SCAN", "starting_structure": "a calculated one from the Open Quantum Materials Database"}, "ground_state": {"method": "r²SCAN", "program": "our DFT code", "energy_above_hull_meV_per_atom": 39, "magnetic_order": "none"}, "run_times": {"this_property": ["Our DFT code, r²SCAN single point with Bader charges (10 atoms, 384 k-points): 33 s on 4 vCPUs (AMD EPYC)."]}}